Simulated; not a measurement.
{"formula": "LaHPo", "space_group": "P-6m2", "property": "point defect", "of": {"defect": "interstitial La"}, "method": {"name": "HSE06 supercell at one k-point, with the atoms held where r²SCAN left them after a search in PBEsol, and corrected for its size", "program": "VASP 6.6.1, with our DFT code for the band gap and the permittivities, and pydefect 0.10.1 for the correction", "known_error": "This sort of defect wasn't checked systematically, but donors' levels deeper than 0.1 eV were 0.3 eV from measured ones on average, and anion vacancies' 0.5 eV."}, "notes": ["Charges from +3 to −3 were calculated, in a supercell of 48 atoms whose images lie 11.4 Å apart. There, at one mean-value k-point, away from Γ, VASP relaxed 19 defect structures with PBEsol, and then, with r²SCAN, the best at each charge that the defect held. A relaxation stops, often at its first step in the second functional, once it is predicted to gain under 4 meV more in the first or 8 meV in the second, and that gain is counted. One that runs out of steps may have up to 50 meV left. The size correction (after Kumagai and Oba) uses a static permittivity of 14.4 to 16.9 by axis.", "Where La has a partly filled d or f shell, its levels are less sure, since its structures and spins come from semilocal functionals, and a hybrid too can misplace such a shell. Much of the conduction-band bottom lies on La, whose 4f levels r²SCAN misplaces, so the defect's levels are less sure than usual.", "Each charge's spin was chosen at a k-point that splits degenerate levels, and in PBEsol unless another came close there, so a higher one may be the true one. Only its likeliest places were calculated, so a lower one may have been missed. Only the nearest neighbours are listed, so longer bonds may be left out.", "The remaining notes are on the crystal's structure and ground state.", "Nearly all the compounds of Po from which the hull is built are copies of like elements' compounds, so a missing competing phase is likelier than usual.", "Without spin–orbit coupling, the gap in r²SCAN of a compound of Pb, Bi or Po can be far wider than the real one, as it is in PbTe and Bi₂Te₃.", "With spin–orbit coupling a gap in r²SCAN is usually too narrow, so it needn't be nearer the real one than the gap without."], "caution": "Some of these results are doubtful; see the notes after them.", "values": {"host_band_gap_eV": 2.23, "stable_charges": null, "transition_levels": [{"charges": "+3/+2", "above_valence_band_eV": null, "below_conduction_band_eV": null}, {"charges": "+2/+1", "above_valence_band_eV": null, "below_conduction_band_eV": null}, {"charges": "+1/0", "above_valence_band_eV": null, "below_conduction_band_eV": null}, {"charges": "0/-1", "above_valence_band_eV": null, "below_conduction_band_eV": null}]}, "structure": {"cell": {"a": 4.294, "c": 4.568}, "sites": [["La", "1a", 0, 0, 0], ["H", "1c", "1/3", "2/3", 0], ["Po", "1f", "2/3", "1/3", 0.5]], "relaxed_in": "r²SCAN", "starting_structure": "a guess, made by putting other elements into another crystal's structure, with its cell estimated from like compounds, by learned potentials and a fit to DFT's volumes"}, "ground_state": {"method": "r²SCAN", "program": "our DFT code", "energy_above_hull_meV_per_atom": 0, "magnetic_order": "none"}, "notes_on_the_results": {"notes": ["VASP then ran HSE06 on six of the defect's structures and on the perfect cell, with the atoms held. Those are the states that were stable in r²SCAN or might become so, with any other spin that lay lowest in PBEsol but that neither of the two could hold, and the hybrid hasn't tested any other charge. The valence-band top is the perfect cell's highest level, moved by r²SCAN's step from its k-point to the true top, and the gap of 2.2 eV is HSE06's by our DFT code. These values leave out spin–orbit coupling, which narrows the ground state's gap by 0.59 eV.", "The study in r²SCAN has these doubts. At a charge of +2 the electron settles on La, whose empty 4f levels r²SCAN puts too low, so that charge's energy and levels aren't settled. At a charge of +1 the electron settles on La, whose empty 4f levels r²SCAN puts too low, so that charge's energy and levels aren't settled. Whether a charge more negative than +2 is stable isn't known, since that turns on an energy that this method can't give. The hybrid ran only on its structures, so a level beside a charge of +2 and +1 isn't settled here either.", "As the Fermi level rises through the gap, the defect's charge seems to go from +3 to +2, then +1, then 0, then −1. (+3/+2) isn't settled, and came out 1.08 eV above the valence-band top and 1.16 eV below the conduction-band bottom. (+2/+1) isn't settled, and came out 1.47 eV above the valence-band top and 0.77 eV below the conduction-band bottom. (+1/0) isn't settled, and came out 2.18 eV above the valence-band top and 0.05 eV below the conduction-band bottom. (0/−1) isn't settled, and came out 2.22 eV above the valence-band top and 0.02 eV below the conduction-band bottom.", "Counting from the valence-band top, the study from r²SCAN's energies, in the same gap, has (+3/+2) at 1.12 eV; (+2/+1) at 1.46 eV; (+1/−1) at 2.10 eV. Not all of that study's levels are settled.", "At a charge of +3, it has 2 H at 2.27 Å and 3 Po at 2.91 Å. At a charge of +2, with one unpaired electron and 50% of the atoms' spin on one La, it has 2 H at 2.29 Å and 3 Po at 2.91 to 2.96 Å. At a charge of +1, with two unpaired electrons and 47% of the atoms' spin on one La, it has 2 H at 2.32 Å and 3 Po at 2.96 Å. At a charge of 0, with one unpaired electron and 43% of the atoms' spin on one La, it has 2 H at 2.21 to 2.45 Å and 3 Po at 2.99 Å. At a charge of −1, it has 2 H at 2.12 to 2.61 Å and 3 Po at 3.02 Å."]}, "run_times": {"this_property": ["Our DFT code, r²SCAN single point (3 atoms, 135 k-points): 2 s on 4 vCPUs (Intel Xeon).", "Our DFT code, HSE06 single point with band energies (3 atoms, 135 k-points, bands at 4 k-points): 14 s on 16 vCPUs (AMD EPYC).", "Our DFT code, r²SCAN single point with band energies (3 atoms, 7×7×7 k-mesh, bands at 4 k-points): 3 s on 4 vCPUs (AMD EPYC).", "Our DFT code, r²SCAN DFPT Γ-point phonons, permittivity and Born charges with their ground state (3 atoms, 294 k-points, 384-point k-mesh for the field's response in a reduced basis, 1,440-point k-mesh for the sum of the electric susceptibility): 73 s on 4 vCPUs (AMD EPYC).", "pydefect, finite-size charge corrections, 28 runs: 2 to 3 s each on 4 vCPUs, summing to 68 s.", "Its runs, timed or not, include those on the perfect crystal, and the semilocal search for the defect's structures."]}}